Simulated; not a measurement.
{"material": "amorphous Ta₆₁La₂₅Si₁₄ oxide", "family": "optical oxide films and glasses", "design": {"base": "Ta", "second": "Si", "second_percent": 14, "third": "La", "third_percent": 25, "fourth": null, "fourth_percent": 0}, "nominal_atomic_percent": {"La": 7.86, "O": 68.55, "Si": 4.4, "Ta": 19.18}, "method": "One cell of this glass, which learned potentials quenched from the melt and DFT then relaxed. One cell's values scatter about the glass's. Springs kept the hot anions from pairing. So fast a quench leaves more disorder than a real glass has, and the composition may really crystallise or unmix. VASP then calculated the cells in r²SCAN+rVV10 at one k-point, without spin. A cell counts as relaxed if no force is over 0.15 eV/Å. A learned potential proposes how the ions follow a strain or a field, and directions in which it slides are pinned. That can leave one cell's modulus a fifth too high. The moduli are Voigt's averages, an upper bound. Neighbours are counted within 1.32 times the cation's usual distance to its three nearest anions, and their means are over the cations. The mean bond length averages each kind of bond's median. The formation energy is from the elements' crystals and molecules, whose runs had their own cutoff and k-meshes, with no correction. The electrons' responses are plain r²SCAN's. The spectrum is of independent electrons on a finer mesh, with the empty bands raised by HSE06's shift. Tauc's line is fitted where α is 30,000 to 200,000 per cm, and no gap is given where it ends well below the cells' lowest transitions. The index is at 633 nm, from ε∞ in a finite field, with that spectrum's dispersion.", "check_against_measurements": {"summary": "Against measurements on dense films and bulk glasses of oxides and oxynitrides, this method's mean error, and its root-mean-square error in a change, were: density 1% low and 5% (45 cases); Young's modulus 18% low and 21% (29 cases); index 1% high and 3% (34 cases); dielectric constant κ 3% low and 37% (76 cases); Tauc gap 13% low and 23% (31 cases, and 1 with no value). Over amorphous materials of all sorts, they were 1% high and 2% for 50 bond lengths, and 1% high and 13% for 53 coordination numbers. No formation energy or thermal conductivity was compared.", "properties": {"density": {"bar": "met", "least_change_taken_as_resolved": "12%"}, "Young's modulus": {"bar": "missed, with an error in a change of 21% (23% among films), against a bar of 11% and 64% for predicting no change", "least_change_taken_as_resolved": "26%"}, "refractive index": {"bar": "missed, with an error in a change of 4.1% among films, against a bar of 3.5% and 19% for predicting no change", "least_change_taken_as_resolved": "7%"}, "dielectric constant κ": {"bar": "missed, with an error in a change of 37% (45% among films), against a bar of 15% and 90% for predicting no change", "least_change_taken_as_resolved": "57%"}, "Tauc gap": {"bar": "missed, with an error in a change of 23%, against a bar of 9% and 39% for predicting no change", "least_change_taken_as_resolved": "26%"}, "mean bond length": {"bar": "missed, with an error in a change of 2.7% among films, against a bar of 2% and 22% for predicting no change", "least_change_taken_as_resolved": "4%"}, "mean coordination number": {"bar": "missed, with an error in a change of 13% (15% among films), against a bar of 10% and 69% for predicting no change", "least_change_taken_as_resolved": "17%"}}}, "atoms_in_the_cell": {"La": 8, "O": 70, "Si": 4, "Ta": 20}, "density_g_per_cm3": 7.026, "youngs_modulus_gpa": 82.704, "mean_coordination": 5.938, "mean_bond_length_angstrom": 2.126, "formation_energy_ev_per_atom": -3.225, "static_dielectric_constant": 16.763, "refractive_index": 2.011, "tauc_gap_ev": 4.982, "bulk_modulus_gpa": 61.326, "shear_modulus_gpa": 32.427, "electronic_dielectric_constant": 3.911, "hse06_gap_between_levels_at_gamma_ev": 4.971, "failures": [], "structure_from_the_learned_potential": {"cubic_cell_side_angstrom": 11.308, "positions_angstrom": {"La": [[10.796, 6.653, 0.994], [3.095, 8.311, 1.536], [6.123, 3.296, 8.211], [1.862, 0.878, 3.362], [7.152, 7.593, 7.458], [11.1, 9.283, 6.526], [5.849, 0.16, 1.226], [9.604, 5.85, 5.063]], "O": [[8.122, 3.286, 6.82], [4.233, 10.33, 2.776], [2.395, 2.106, 5.295], [5.949, 5.061, 1.957], [9.466, 0.687, 7.26], [8.401, 6.083, 8.727], [2.566, 9.003, 9.196], [4.894, 1.382, 10.52], [1.331, 7.832, 11.162], [2.317, 0.205, 10.693], [8.484, 0.908, 4.632], [3.293, 7.077, 6.561], [8.306, 6.854, 2.064], [10.532, 5.048, 7.053], [11.292, 11.267, 9.257], [0.494, 8.139, 2.445], [3.164, 8.524, 4.155], [0.094, 1.642, 0.273], [5.462, 3.481, 5.255], [8.836, 9.842, 9.106], [4.587, 4.899, 9.589], [1.966, 3.094, 10.411], [6.378, 6.613, 10.987], [2.257, 4.957, 5.156], [1.258, 4.893, 0.785], [4.318, 2.057, 6.908], [2.382, 6.315, 2.957], [8.253, 9.762, 6.195], [8.229, 0.823, 1.193], [4.634, 9.625, 11.095], [6.655, 3.728, 10.616], [0.999, 10.546, 1.666], [4.904, 6.335, 4.292], [10.835, 2.716, 9.187], [10.506, 1.483, 2.905], [5.959, 8.0, 2.162], [9.814, 9.942, 2.573], [10.219, 3.796, 0.956], [10.937, 5.316, 10.024], [7.567, 9.616, 0.209], [4.912, 7.779, 8.715], [3.542, 4.399, 7.232], [1.962, 1.842, 8.123], [3.859, 10.915, 8.039], [6.725, 0.61, 6.546], [11.061, 2.4, 6.348], [3.409, 1.267, 1.612], [3.307, 11.009, 5.155], [3.847, 3.834, 3.375], [10.28, 10.052, 0.016], [5.844, 5.71, 7.412], [6.279, 9.954, 8.513], [7.261, 10.647, 3.225], [0.684, 7.39, 5.358], [3.766, 6.145, 0.845], [5.502, 9.647, 5.111], [0.477, 10.236, 4.225], [6.267, 2.087, 2.734], [1.31, 3.223, 2.769], [9.053, 7.791, 10.931], [7.373, 1.288, 9.148], [9.655, 3.426, 4.388], [2.443, 6.413, 9.135], [4.006, 3.637, 0.695], [0.226, 7.795, 8.679], [7.553, 7.323, 4.955], [9.601, 7.509, 6.93], [10.761, 5.365, 3.099], [1.067, 11.253, 6.795], [7.353, 4.86, 3.977]], "Si": [[1.619, 7.725, 9.569], [0.111, 9.641, 2.775], [4.078, 9.851, 4.309], [8.99, 9.408, 10.652]], "Ta": [[2.389, 6.833, 4.928], [10.789, 3.512, 2.737], [3.279, 1.849, 11.175], [0.489, 11.26, 11.089], [2.808, 4.846, 1.837], [3.547, 3.571, 5.525], [0.191, 3.599, 10.721], [8.974, 0.32, 2.724], [5.449, 4.867, 11.279], [4.038, 6.045, 8.059], [6.522, 6.613, 3.576], [10.184, 6.235, 8.366], [5.848, 3.713, 3.385], [7.28, 7.741, 0.809], [4.438, 9.516, 9.255], [2.99, 0.741, 6.87], [7.099, 10.702, 5.156], [9.247, 2.244, 5.884], [7.743, 11.206, 8.137], [0.164, 1.369, 7.93]]}}, "structure_relaxed_by_dft": {"cubic_cell_side_angstrom": 11.211, "positions_angstrom": {"La": [[10.649, 6.672, 1.01], [3.1, 8.233, 1.577], [6.454, 3.569, 8.282], [1.9, 0.844, 3.364], [6.946, 7.51, 7.286], [10.86, 9.279, 6.689], [5.81, 0.208, 1.212], [9.552, 5.77, 5.114]], "O": [[8.17, 3.331, 6.632], [4.219, 10.226, 2.797], [2.396, 2.108, 5.28], [5.896, 5.07, 1.964], [9.435, 0.668, 7.137], [8.084, 5.65, 8.498], [2.491, 8.947, 9.123], [4.888, 1.392, 10.416], [1.314, 7.819, 11.141], [2.364, 0.134, 10.538], [8.455, 0.87, 4.528], [3.079, 7.027, 6.53], [8.246, 6.865, 1.879], [10.514, 5.07, 7.146], [11.203, 11.135, 9.149], [0.54, 8.031, 2.545], [3.087, 8.453, 4.191], [0.118, 1.521, 0.24], [5.44, 3.563, 5.271], [8.878, 9.799, 8.866], [4.587, 4.803, 9.472], [1.905, 3.12, 10.362], [6.211, 6.598, 10.807], [2.144, 4.94, 5.085], [1.094, 4.818, 0.905], [4.303, 2.156, 6.895], [2.401, 6.267, 2.955], [8.25, 9.676, 6.104], [8.184, 0.876, 1.122], [4.664, 9.49, 11.035], [6.688, 3.774, 10.66], [1.069, 10.399, 1.668], [4.978, 6.31, 4.276], [10.654, 2.681, 9.117], [10.51, 1.463, 2.869], [5.888, 7.957, 2.079], [9.772, 9.834, 2.465], [10.015, 3.633, 0.971], [10.719, 5.271, 10.053], [7.603, 9.561, 0.059], [4.792, 7.702, 8.598], [3.185, 4.381, 7.226], [1.993, 1.836, 8.164], [3.9, 10.848, 7.997], [6.661, 0.579, 6.409], [11.054, 2.421, 6.279], [3.397, 1.201, 1.543], [3.377, 10.941, 5.163], [3.838, 3.836, 3.387], [10.314, 9.713, 11.139], [5.614, 5.664, 7.208], [6.262, 9.835, 8.466], [7.249, 10.514, 3.102], [0.445, 7.346, 5.372], [3.678, 6.051, 0.808], [5.507, 9.45, 5.084], [0.451, 10.201, 4.235], [6.216, 2.052, 2.805], [1.415, 3.175, 2.759], [8.898, 7.608, 10.494], [7.38, 1.333, 9.02], [9.651, 3.386, 4.292], [2.361, 6.337, 9.175], [3.955, 3.578, 0.721], [0.131, 7.719, 8.699], [7.615, 7.309, 4.84], [9.338, 7.453, 7.075], [10.67, 5.367, 3.084], [1.114, 11.187, 6.747], [7.394, 4.846, 3.906]], "Si": [[1.545, 7.675, 9.542], [0.147, 9.548, 2.799], [4.069, 9.733, 4.328], [8.988, 9.248, 10.377]], "Ta": [[2.163, 6.814, 4.905], [10.775, 3.518, 2.689], [3.243, 1.826, 11.026], [0.551, 11.037, 10.967], [2.738, 4.756, 1.878], [3.511, 3.594, 5.532], [0.105, 3.525, 10.673], [8.963, 0.33, 2.629], [5.349, 4.849, 0.009], [3.858, 5.952, 8.002], [6.543, 6.6, 3.471], [9.893, 6.146, 8.443], [5.846, 3.717, 3.421], [7.153, 7.749, 0.667], [4.381, 9.428, 9.193], [3.026, 0.793, 6.845], [7.082, 10.567, 5.026], [9.258, 2.192, 5.771], [7.654, 11.126, 8.001], [0.202, 1.384, 7.874]]}}, "run_times": ["melt and quench on the learned potential PET-MAD-S 1.6 (with VASP's single points, to correct its pressure), 6 runs (98 to 102 atoms): 7,527 to 11,047 s each on 4 vCPUs (AMD EPYC).", "r²SCAN+rVV10 relaxation in VASP, 6 runs (98 to 102 atoms): 656 to 4,308 s each on 16 vCPUs (AMD EPYC, Intel Xeon).", "r²SCAN response to a field in VASP, 4 runs (98 to 102 atoms): 2,960 to 3,871 s each on 16 vCPUs (AMD EPYC, Intel Xeon).", "r²SCAN+rVV10 force constants in VASP, 4 runs (98 to 102 atoms): 723 to 1,623 s each on 16 vCPUs (AMD EPYC, Intel Xeon).", "r²SCAN+rVV10 elastic constants in VASP, 6 runs (98 to 102 atoms): 1,771 to 2,412 s each on 16 vCPUs (AMD EPYC, Intel Xeon).", "HSE06 levels in VASP, 4 runs (98 to 102 atoms): 397 to 504 s each on 16 vCPUs (AMD EPYC, Intel Xeon).", "r²SCAN optical spectrum in VASP, 4 runs (98 to 102 atoms): 1,257 to 1,743 s each on 16 vCPUs (AMD EPYC, Intel Xeon)."]}